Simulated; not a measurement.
{"formula": "LaTi4S8", "space_group": "R-3m", "property": "Bader charges", "method": {"name": "r²SCAN, with Bader's analysis of the density", "program": "our DFT code", "known_error": "In our tests on over 100 crystals, our DFT code's and VASP's mean charges of an element differed by 0.01 e in the median, and by about 0.3 e at most, in perchlorates, where our DFT code's match a calculation with all the electrons."}, "notes": ["Sites are numbered by element in the order of the structure's list, and are given only where an element's atoms differ by 0.05 e or more.", "A Bader charge is not an oxidation state: in a salt it's usually smaller, and in an alloy it also counts how the atoms share the space.", "Our own script averages the atoms' charges, and gives any maximum of the density on a bond between two like atoms of a non-metal or metalloid to those atoms.", "Electrons between the atoms, as in an electride, count as an atom's unless the density has a maximum there."], "caution": "The crystal's structure or ground state is in some doubt; see the notes after the results.", "structure": {"cell": {"a": 6.908, "c": 20.499}, "sites": [["La", "3a", 0, 0, 0], ["Ti", "3b", 0, 0, 0.5], ["Ti", "9d", 0.5, 0, 0.5], ["S", "6c", 0, 0, 0.2346], ["S", "18h", 0.1635, 0.8365, 0.5702]], "relaxed_in": "r²SCAN", "starting_structure": "a calculated one from the Alexandria database"}, "values": {"mean_charges_e": {"La": 1.94, "Ti": 1.77, "S": -1.13}, "charges_of_unlike_sites_e": {"S1": -1.05, "S2": -1.16}, "mean_basin_volumes_Å3": {"La": 22.0, "Ti": 9.1, "S": 27.7}}, "ground_state": {"method": "r²SCAN", "program": "our DFT code", "energy_above_hull_meV_per_atom": 13, "magnetic_order": "ferromagnetic", "kind_of_order_is_decided_in_this_method": false}, "notes_on_the_results": {"notes": ["The remaining notes are on the crystal's structure and ground state.", "The magnetic order is undecided, since the lowest states are too close to rank with confidence. DFT often gives a metal weak moments that the real one lacks, so this one's may not be real."]}, "run_times": {"this_property": ["Our DFT code, r²SCAN single point with Bader charges (13 atoms, 7×7×7 k-mesh, spin-polarised): 49 s on 16 vCPUs (AMD EPYC)."]}}